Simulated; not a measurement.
{"material": "amorphous SiO₂/largely crystalline HfO₂ with an oxide layer of 50% Ge and 50% Tl", "family": "dipole layers between amorphous silica and largely crystalline hafnia", "design": {"dopant": "Tl", "codopant": "Ge", "share": 50}, "added_cations_1e14_per_cm2": {"Ge": 3.63, "Tl": 3.63}, "method": "Learned potentials made this structure. NEP89 quenched the two films, and PET-MAD relaxed them, and then, with every mass set to 25 u, melted the middle of the stack at 5000 K, held it at 3200 K for 4.5 ps, cooled it to 1400 K in 9 ps and then to 100 K, and relaxed it. r²SCAN at 500 eV (PAW, Γ point, dipole correction) then relaxed it for up to 12 steps, towards 0.12 eV/Å. Atoms tagged 0 stayed where the potentials put them, and those tagged 2 moved as one body. The undoped stacks' and crystalline oxides' values were calculated beforehand in the DFT code, with the same PAW files. A threshold shift is the vacuum step of a blank, which is the same stack with a layer of HfO₂, less this stack's.", "check_against_measurements": "This method missed its check: for six elements, differences between mean shifts were 0.32 V off, where 0.25 was allowed and predicting no change gives 0.44. That supports a large change's direction, and not its size. The other quantities are unchecked. No measured shift was compared for Ge. No measured shift was compared for Tl.", "limits": "There is no silicon channel, gate metal or fixed charge, and the layer was put at the interface by hand. The potentials have no explicit long-range electrostatics. PET-MAD's energies favour large dipoles more than r²SCAN's do, so it probably exaggerates differences between layers. The slab's free faces can set its gap. The melt's height is fixed by an assumed volume for each oxide, which the added thickness mostly repeats.", "note": "This is one small glass. Its step scatters from glass to glass by 0.6 to 1.2 V, depending on the layer, so only the mean of many is a prediction. A state's shares are as the DFT code divides it among the atoms, and another division would give other shares.", "zero_of_the_shifts": "The blank only adds HfO₂ to HfO₂, which should shift nothing, yet its vacuum step lies 0.26 ± 0.05 V from that of the stack with no layer, for an unknown cause. So the zero of these shifts is unsure by about that much, and those from the blank were mostly more negative than the measured ones.", "threshold_shift_of_all_cells_V": {"mean": -0.809, "standard_error": 0.084, "cells": 128, "mean_from_the_stack_with_no_layer": -0.544}, "r2SCAN": {"vacuum_step_hafnia_less_silica_eV": -2.376, "slab_gap_eV": 2.673, "highest_filled_state_shares": {"O": 0.65, "Si": 0.04, "Hf": 0.01, "Tl": 0.3, "Ge": 0.0}, "lowest_empty_state_shares": {"O": 0.5, "Si": 0.0, "Hf": 0.23, "Tl": 0.01, "Ge": 0.26}, "threshold_shift_V": 0.732, "largest_force_left_eV_per_angstrom": 0.083, "dopants": {"Ge": {"effective_coordination_number": 4.2, "oxygen_bond_angstrom": 1.799, "share_of_its_oxygens_on_Si": 0.07, "share_of_its_oxygens_on_Hf": 0.87}, "Tl": {"effective_coordination_number": 2.74, "oxygen_bond_angstrom": 2.532, "share_of_its_oxygens_on_Si": 0.9, "share_of_its_oxygens_on_Hf": 0.2}}, "Si_O_Si_bridges": 44, "oxygens_on_one_Si": 8, "O_O_bonds": 0}, "structure_from_the_learned_potentials": {"cell_angstrom": [10.5, 10.5, 29.0], "elements": "O O O O O O Si Si Si O O O Si O Si Si Si Si O O O O O Si O O O Si O O Si O O O Si O O O Si O O Si O O O O O Si Si O Si O O O O O Si O O Si O Si O Si Si Si O O Si O O O O Hf Hf O Hf Hf O O Hf O O O Hf O O O O O O O Hf O Hf O O O O O Hf Hf O O O Hf Hf Hf O Hf O Hf O O O Hf O Hf O O O O O Hf O O O O O Hf O O Hf O Hf O O O Hf O O Hf Hf O Tl O Ge O O Tl Ge O O O Tl O O Ge Tl Ge O O", "tags": "110011000000110100011000011101011011011011000001000010111000010101010111122221121222212121222121212221222112111121121212212111122212111111112212111111111111111111", "positions_angstrom": [[9.282, 8.484, 16.186], [2.868, 4.557, 9.956], [2.245, 6.961, 5.954], [9.739, 0.756, 5.167], [9.295, 0.515, 11.344], [7.73, 9.942, 9.47], [4.377, 3.445, 6.735], [8.325, 4.834, 6.516], [2.793, 5.748, 6.882], [3.972, 4.904, 6.103], [1.731, 2.239, 8.805], [9.006, 8.667, 5.495], [5.375, 10.112, 12.14], [3.967, 9.811, 12.818], [6.05, 4.673, 8.743], [7.55, 7.73, 12.402], [5.438, 9.182, 6.572], [8.047, 7.608, 6.292], [8.058, 1.578, 6.938], [2.371, 2.507, 11.506], [3.299, 6.995, 10.918], [2.16, 9.079, 7.704], [0.265, 2.458, 6.744], [9.608, 6.411, 8.526], [4.755, 3.789, 8.296], [7.09, 4.2, 9.893], [2.294, 4.518, 13.397], [9.026, 9.727, 10.497], [3.973, 8.956, 5.896], [8.692, 4.26, 11.861], [6.451, 1.424, 6.816], [7.32, 9.334, 18.246], [4.085, 2.607, 13.485], [10.213, 9.863, 7.374], [10.02, 4.976, 11.234], [0.409, 3.849, 10.51], [1.187, 9.284, 5.297], [5.291, 5.85, 9.58], [5.681, 2.515, 13.23], [9.506, 5.06, 7.628], [9.542, 6.035, 10.096], [2.545, 2.913, 13.082], [5.422, 9.258, 8.215], [1.712, 4.614, 7.354], [3.032, 2.526, 6.622], [6.487, 8.022, 6.165], [5.645, 2.652, 6.104], [3.649, 6.012, 9.724], [9.346, 2.083, 6.078], [3.34, 6.514, 8.195], [2.411, 8.58, 6.169], [6.914, 4.845, 7.362], [7.005, 6.27, 11.824], [8.411, 7.38, 7.901], [0.01, 9.363, 9.77], [8.675, 8.385, 11.435], [1.892, 3.276, 10.152], [0.404, 7.352, 8.298], [8.251, 6.157, 5.579], [1.647, 2.975, 7.376], [6.047, 0.08, 6.012], [0.948, 5.352, 13.934], [5.942, 1.275, 8.349], [7.172, 4.675, 11.451], [10.173, 9.781, 5.753], [6.167, 10.342, 9.178], [8.738, 3.546, 5.594], [5.321, 10.358, 10.541], [0.667, 8.96, 8.318], [6.112, 3.758, 12.264], [1.212, 6.757, 14.722], [6.054, 1.021, 12.701], [5.579, 7.062, 19.273], [2.084, 4.45, 22.3], [9.081, 4.444, 22.306], [0.332, 0.309, 22.009], [0.337, 7.034, 23.402], [7.407, 7.97, 19.656], [8.802, 5.79, 16.205], [7.335, 5.559, 22.022], [0.742, 7.872, 16.39], [7.335, 0.31, 22.016], [5.586, 5.89, 23.833], [0.316, 3.031, 21.818], [3.833, 1.781, 23.402], [5.29, 4.731, 16.321], [2.082, 0.641, 23.819], [9.081, 3.858, 20.2], [5.581, 3.078, 23.786], [5.631, 9.427, 20.176], [2.092, 8.334, 23.765], [3.851, 8.283, 21.813], [0.328, 1.782, 23.401], [9.253, 9.016, 20.187], [3.842, 7.036, 23.401], [4.852, 2.334, 17.82], [9.088, 8.331, 23.779], [7.856, 1.252, 19.239], [2.088, 5.894, 23.825], [2.076, 3.08, 23.768], [5.587, 9.696, 22.297], [0.357, 2.856, 19.598], [9.084, 0.636, 23.826], [3.837, 0.31, 22.007], [5.592, 8.332, 23.776], [8.772, 0.254, 17.706], [6.241, 3.03, 16.527], [5.587, 4.445, 22.309], [2.279, 1.916, 19.479], [7.221, 3.05, 19.808], [1.787, 4.4, 20.034], [3.951, 3.081, 19.559], [5.579, 0.636, 23.824], [0.432, 8.967, 18.234], [1.974, 9.606, 20.15], [7.331, 1.782, 23.408], [7.55, 3.922, 17.882], [9.083, 9.695, 22.299], [1.92, 7.161, 19.962], [9.09, 5.888, 23.83], [3.841, 3.031, 21.82], [10.457, 1.036, 18.769], [3.839, 5.558, 22.017], [1.824, 0.245, 18.074], [0.197, 4.3, 14.898], [5.61, 4.262, 20.191], [6.93, 1.021, 16.958], [9.075, 3.079, 23.784], [7.329, 3.029, 21.823], [2.085, 9.7, 22.293], [10.275, 3.842, 17.859], [0.334, 5.556, 22.016], [3.856, 8.432, 19.576], [3.876, 10.126, 18.403], [5.808, 0.44, 18.62], [0.911, 6.239, 17.638], [1.879, 1.801, 16.843], [6.46, 2.695, 14.617], [0.488, 2.476, 15.665], [8.515, 6.419, 18.921], [0.331, 8.281, 21.816], [7.34, 7.036, 23.408], [5.056, 6.317, 17.444], [7.341, 8.28, 21.818], [3.872, 0.048, 15.148], [0.206, 5.711, 12.506], [8.977, 5.091, 17.818], [1.57, 2.021, 14.019], [6.432, 7.362, 16.376], [4.273, 6.734, 13.126], [0.507, 8.489, 19.943], [5.479, 1.729, 20.104], [3.607, 4.938, 18.431], [1.796, 9.529, 16.304], [9.104, 1.736, 13.15], [6.339, 8.813, 12.476], [9.567, 1.213, 16.166], [8.036, 7.317, 15.688], [1.779, 8.846, 11.94], [2.093, 5.774, 18.829], [3.455, 7.457, 17.799], [8.039, 7.412, 13.93]]}, "structure_after_r2SCAN": {"cell_angstrom": [10.5, 10.5, 29.0], "elements": "O O O O O O Si Si Si O O O Si O Si Si Si Si O O O O O Si O O O Si O O Si O O O Si O O O Si O O Si O O O O O Si Si O Si O O O O O Si O O Si O Si O Si Si Si O O Si O O O O Hf Hf O Hf Hf O O Hf O O O Hf O O O O O O O Hf O Hf O O O O O Hf Hf O O O Hf Hf Hf O Hf O Hf O O O Hf O Hf O O O O O Hf O O O O O Hf O O Hf O Hf O O O Hf O O Hf Hf O Tl O Ge O O Tl Ge O O O Tl O O Ge Tl Ge O O", "tags": "110011000000110100011000011101011011011011000001000010111000010101010111122221121222212121222121212221222112111121121212212111122212111111112212111111111111111111", "positions_angstrom": [[9.652, 8.387, 15.947], [2.855, 4.578, 9.944], [2.245, 6.961, 5.954], [9.739, 0.756, 5.167], [9.202, 0.48, 11.372], [7.766, 9.972, 9.389], [4.377, 3.445, 6.735], [8.325, 4.834, 6.516], [2.793, 5.748, 6.882], [3.972, 4.904, 6.103], [1.731, 2.239, 8.805], [9.006, 8.667, 5.495], [5.48, 10.072, 12.088], [4.096, 9.753, 12.812], [6.05, 4.673, 8.743], [7.664, 7.708, 12.265], [5.438, 9.182, 6.572], [8.047, 7.608, 6.292], [8.058, 1.578, 6.938], [2.571, 2.447, 11.42], [3.306, 7.017, 10.906], [2.16, 9.079, 7.704], [0.265, 2.458, 6.744], [9.608, 6.411, 8.526], [4.755, 3.789, 8.296], [7.166, 4.215, 9.828], [2.525, 4.499, 13.204], [9.047, 9.747, 10.426], [3.973, 8.956, 5.896], [8.754, 4.273, 11.859], [6.451, 1.424, 6.816], [7.672, 9.289, 18.001], [4.273, 2.559, 13.457], [10.213, 9.863, 7.374], [10.102, 4.94, 11.225], [0.468, 3.742, 10.594], [1.187, 9.284, 5.297], [5.291, 5.826, 9.606], [5.848, 2.482, 13.094], [9.506, 5.06, 7.628], [9.619, 5.979, 10.081], [2.756, 2.882, 12.982], [5.422, 9.258, 8.215], [1.712, 4.614, 7.354], [3.032, 2.526, 6.622], [6.487, 8.022, 6.165], [5.645, 2.652, 6.104], [3.65, 6.017, 9.718], [9.346, 2.083, 6.078], [3.34, 6.514, 8.195], [2.411, 8.58, 6.169], [6.914, 4.845, 7.362], [7.064, 6.265, 11.732], [8.411, 7.38, 7.901], [0.067, 9.441, 9.759], [8.741, 8.334, 11.245], [1.955, 3.249, 10.142], [0.404, 7.352, 8.298], [8.251, 6.157, 5.579], [1.647, 2.975, 7.376], [6.047, 0.08, 6.012], [1.218, 5.345, 13.788], [5.942, 1.275, 8.349], [7.253, 4.676, 11.382], [10.173, 9.781, 5.753], [6.192, 10.34, 9.146], [8.738, 3.546, 5.594], [5.347, 10.312, 10.505], [0.667, 8.96, 8.318], [6.161, 3.748, 12.134], [1.585, 6.763, 14.516], [6.179, 0.98, 12.593], [5.896, 7.046, 18.992], [2.434, 4.418, 22.052], [9.431, 4.411, 22.058], [0.682, 0.276, 21.76], [0.687, 7.001, 23.153], [7.736, 7.932, 19.404], [9.012, 5.693, 15.946], [7.685, 5.527, 21.773], [1.12, 7.89, 16.168], [7.685, 0.278, 21.767], [5.936, 5.857, 23.584], [0.666, 2.998, 21.569], [4.183, 1.748, 23.153], [5.668, 4.71, 16.13], [2.432, 0.608, 23.57], [9.435, 3.838, 19.959], [5.931, 3.046, 23.538], [5.99, 9.382, 19.932], [2.442, 8.301, 23.516], [4.201, 8.25, 21.565], [0.678, 1.749, 23.152], [9.599, 8.97, 19.932], [4.192, 7.003, 23.152], [5.177, 2.294, 17.586], [9.438, 8.298, 23.53], [8.194, 1.193, 19.066], [2.438, 5.861, 23.576], [2.426, 3.048, 23.519], [5.938, 9.663, 22.048], [0.719, 2.841, 19.375], [9.434, 0.603, 23.578], [4.187, 0.278, 21.758], [5.942, 8.299, 23.528], [9.143, 0.209, 17.552], [6.568, 2.989, 16.308], [5.937, 4.412, 22.061], [2.638, 1.9, 19.306], [7.574, 3.011, 19.567], [2.122, 4.399, 19.786], [4.3, 3.063, 19.3], [5.929, 0.603, 23.576], [0.76, 8.97, 17.997], [2.311, 9.58, 19.914], [7.681, 1.749, 23.16], [7.907, 3.851, 17.655], [9.433, 9.662, 22.051], [2.246, 7.135, 19.721], [9.44, 5.856, 23.582], [4.191, 2.999, 21.572], [10.809, 1.01, 18.62], [4.189, 5.525, 21.768], [2.175, 0.245, 17.866], [0.518, 4.334, 14.816], [5.961, 4.236, 19.943], [7.314, 1.023, 16.777], [9.425, 3.046, 23.536], [7.679, 2.996, 21.575], [2.436, 9.667, 22.045], [10.599, 3.781, 17.601], [0.684, 5.524, 21.767], [4.2, 8.404, 19.327], [4.212, 10.096, 18.2], [6.158, 0.414, 18.384], [1.201, 6.218, 17.404], [2.224, 1.86, 16.726], [6.751, 2.667, 14.404], [0.78, 2.518, 15.608], [8.834, 6.377, 18.659], [0.681, 8.248, 21.567], [7.69, 7.003, 23.16], [5.357, 6.326, 17.165], [7.691, 8.247, 21.57], [4.249, 0.041, 15.066], [0.35, 5.7, 12.443], [9.3, 5.05, 17.559], [1.778, 2.022, 13.931], [6.76, 7.387, 16.179], [4.404, 6.761, 13.03], [0.858, 8.457, 19.693], [5.823, 1.709, 19.861], [3.93, 4.928, 18.174], [2.153, 9.566, 16.089], [9.349, 1.771, 13.117], [6.464, 8.792, 12.41], [9.959, 1.124, 16.02], [8.354, 7.274, 15.472], [1.831, 8.864, 11.901], [2.416, 5.762, 18.568], [3.728, 7.448, 17.55], [8.286, 7.396, 13.734]]}, "run_times": ["melt and quench of 2 cells with the learned potential PET-MAD, 64 runs (162 atoms): 2,270 to 5,699 s each on 4 vCPUs (AMD EPYC, Intel Xeon).", "r²SCAN relaxation, 128 runs (162 atoms): 89 to 699 s each on 16 vCPUs (AMD EPYC, Intel Xeon).", "HSE06 single point, 4 runs (162 atoms): 408 to 1,136 s each on 16 vCPUs (AMD EPYC, Intel Xeon)."]}